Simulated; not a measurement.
{"formula": "Hf2Be17", "space_group": "R-3m", "property": "plasma frequency and Fermi velocity", "method": {"name": "r²SCAN", "program": "The DFT code and BoltzTraP2 26.3.1", "known_error": "In our tests on 28 metals, its plasma frequencies missed the measured ones by 13% in the median and were mostly too high, most of all in the magnets Fe and FeSn, at 1.7 and 2.6 times the measured."}, "notes": ["BoltzTraP2 interpolated the bands from 2353 irreducible k-points. The sums over the Fermi surface are at 300 K, without spin–orbit coupling. The plasma frequency is Drude's, unscreened. All electrons are taken to have one mean free path λ, which isn't calculated. Correlations that make electrons heavier are left out."], "structure": {"cell": {"a": 7.466, "c": 10.897}, "sites": [["Hf", "6c", 0, 0, 0.3378], ["Be", "6c", 0, 0, 0.0969], ["Be", "9d", 0.5, 0, 0.5], ["Be", "18f", 0.2886, 0, 0], ["Be", "18h", 0.1656, 0.8344, 0.4906]], "relaxed_in": "r²SCAN", "starting_structure": "a calculated one from the Materials Project"}, "values": {"plasma_frequency_eV": 4.14, "rms_fermi_velocity_1e5_m_per_s": 6.2, "resistivity_times_mean_free_path_1e-16_ohm_m2": 18.7, "lowest_plasma_frequency_eV": 4.07, "highest_plasma_frequency_eV": 4.18, "resistivity_times_mean_free_path_along_best_axis_1e-16_ohm_m2": 18.5, "resistivity_times_mean_free_path_along_worst_axis_1e-16_ohm_m2": 19.2}, "ground_state": {"method": "r²SCAN", "program": "dft", "energy_above_hull_meV_per_atom": 0, "magnetic_order": "none"}, "notes_on_the_results": {"notes": ["The plasma frequency is 4.18 eV in the ab plane and 4.07 along c, with a root mean square of 4.14. On their own k-mesh, these sums have 0.16 states per eV and atom at the Fermi level.", "The resistivity times λ is 18.5 × 10⁻¹⁶ Ω m² in the ab plane and 19.2 along c, with a harmonic mean of 18.7."]}, "run_times": {"this_property": ["r²SCAN single point with band energies, 10 runs (19 atoms, 7×7×7 k-mesh): from 7 s (bands at 58 k-points) to 28 s (bands at 1,176 k-points) on 16 vCPUs (AMD EPYC), summing to 2.6 min.", "BoltzTraP2, band interpolation and Boltzmann transport, 5 runs (19 atoms): from 6 s (3 bands, 58 irreducible k-points) to 54 s (4 bands, 2,353 irreducible k-points) on 4 vCPUs (AMD EPYC), summing to 87 s.", "Together these used 47 vCPU-minutes."]}}